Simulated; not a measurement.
{"series": "Ions by the loss of I from InIₙ, in the gas", "what_changes": "the number of I ligands, n", "about": "These values are gathered from the members' own records, and the series may have further members that aren't given here. A pair of members is compared in the methods that have both. The methods disagree on it if two put it in opposite orders, each by more than any stated margin, and it's otherwise too close to tell if one is within that margin. Signs are counted likewise. A percentage is null where the mean size is within the margin. Agreement between methods doesn't show that they're right.", "quantities": [{"quantity": "the threshold at 0 K of dissociative attachment, with the electron on what is lost, in eV", "methods_and_checks": ["A threshold is the least energy that an electron has to bring for the parts at rest, with no barrier or resonance calculated, and a negative one means that the step gives out energy. Single points in PySCF, in a triple-zeta basis with diffuse functions (quadruple zeta for CCSD(T)), on ωB97X-D3(BJ) structures, with a shared spin–orbit shift and, unless the value is vertical, zero-point energy. A member may never have been made. Each ion has the lowest form that any start reached. Other isomers weren't searched for, and may lie lower. Thresholds of attachment aren't checked against measurements."], "members": [{"member": "e⁻ + InI → In + I⁻", "ωB97M-V": 0.19, "PBE0-D3(BJ)": 0.27, "r²SCAN-D4": 0.26, "B2GP-PLYP-D3(BJ)": 0.4, "CCSD(T)": 0.2}, {"member": "e⁻ + InI2 → InI + I⁻", "ωB97M-V": -1.99, "PBE0-D3(BJ)": -1.85, "r²SCAN-D4": -1.82, "B2GP-PLYP-D3(BJ)": -1.92, "CCSD(T)": -2.04}, {"member": "e⁻ + InI3 → InI2 + I⁻", "ωB97M-V": -0.43, "PBE0-D3(BJ)": -0.43, "r²SCAN-D4": -0.51, "B2GP-PLYP-D3(BJ)": -0.35, "CCSD(T)": -0.41}], "agreement": {"margin": 0.05, "all methods": {"on_each_member's_sign": {"agree": 3, "disagree": 0}, "on_each_pair's_order": {"agree": 3, "disagree": 0}}, "PBE0-D3(BJ) against ωB97M-V": {"on_each_member's_sign": {"agree": 3, "disagree": 0}, "on_each_pair's_order": {"agree": 3, "disagree": 0}, "mean_difference": 0.0733, "mean_absolute_difference_as_percent_of_the_mean_size": 8.4, "mean_absolute_difference_in_changes_between_members_as_percent_of_their_mean_size": 6.4}, "r²SCAN-D4 against ωB97M-V": {"on_each_member's_sign": {"agree": 3, "disagree": 0}, "on_each_pair's_order": {"agree": 3, "disagree": 0}, "mean_difference": 0.0533, "mean_absolute_difference_as_percent_of_the_mean_size": 12.3, "mean_absolute_difference_in_changes_between_members_as_percent_of_their_mean_size": 11.5}, "B2GP-PLYP-D3(BJ) against ωB97M-V": {"on_each_member's_sign": {"agree": 3, "disagree": 0}, "on_each_pair's_order": {"agree": 3, "disagree": 0}, "mean_difference": 0.12, "mean_absolute_difference_as_percent_of_the_mean_size": 13.8, "mean_absolute_difference_in_changes_between_members_as_percent_of_their_mean_size": 6.4}, "CCSD(T) against ωB97M-V": {"on_each_member's_sign": {"agree": 3, "disagree": 0}, "on_each_pair's_order": {"agree": 3, "disagree": 0}, "mean_difference": -0.00667, "mean_absolute_difference_as_percent_of_the_mean_size": 3.1, "mean_absolute_difference_in_changes_between_members_as_percent_of_their_mean_size": 3.2}}}, {"quantity": "the threshold at 0 K of dissociative ionisation, in eV", "methods_and_checks": ["A threshold is the least energy that an electron has to bring for the parts at rest, with no barrier or resonance calculated, and a negative one means that the step gives out energy. Single points in PySCF, in a triple-zeta basis with diffuse functions (quadruple zeta for CCSD(T)), on ωB97X-D3(BJ) structures, with a shared spin–orbit shift and, unless the value is vertical, zero-point energy. A member may never have been made. Each ion has the lowest form that any start reached. Other isomers weren't searched for, and may lie lower. The check that follows covers only the members that are marked as within it. On 16 measured thresholds of dissociative ionisation (of halomethanes, three hydrides and three carbonyls), ωB97M-V is off by a mean of 0.25 eV (2.1%), which passes the limit of 3% that was set beforehand, as do its trends."], "members": [{"member": "e⁻ + InI → In⁺ + I + 2 e⁻", "ωB97M-V": 8.88, "PBE0-D3(BJ)": 9.06, "r²SCAN-D4": 9.17, "B2GP-PLYP-D3(BJ)": 9.05, "CCSD(T)": 8.89}, {"member": "e⁻ + InI2 → InI⁺ + I + 2 e⁻", "ωB97M-V": 9.68, "PBE0-D3(BJ)": 9.82, "r²SCAN-D4": 9.9, "B2GP-PLYP-D3(BJ)": 9.74, "CCSD(T)": 9.67}, {"member": "e⁻ + InI3 → InI2⁺ + I + 2 e⁻", "ωB97M-V": 9.89, "PBE0-D3(BJ)": 9.95, "r²SCAN-D4": 9.98, "B2GP-PLYP-D3(BJ)": 9.9, "CCSD(T)": 9.9}], "agreement": {"margin": 0.05, "all methods": {"on_each_member's_sign": {"agree": 3, "disagree": 0}, "on_each_pair's_order": {"agree": 3, "disagree": 0}}, "PBE0-D3(BJ) against ωB97M-V": {"on_each_member's_sign": {"agree": 3, "disagree": 0}, "on_each_pair's_order": {"agree": 3, "disagree": 0}, "mean_difference": 0.127, "mean_absolute_difference_as_percent_of_the_mean_size": 1.3, "mean_absolute_difference_in_changes_between_members_as_percent_of_their_mean_size": 11.9}, "r²SCAN-D4 against ωB97M-V": {"on_each_member's_sign": {"agree": 3, "disagree": 0}, "on_each_pair's_order": {"agree": 3, "disagree": 0}, "mean_difference": 0.2, "mean_absolute_difference_as_percent_of_the_mean_size": 2.1, "mean_absolute_difference_in_changes_between_members_as_percent_of_their_mean_size": 19.8}, "B2GP-PLYP-D3(BJ) against ωB97M-V": {"on_each_member's_sign": {"agree": 3, "disagree": 0}, "on_each_pair's_order": {"agree": 3, "disagree": 0}, "mean_difference": 0.08, "mean_absolute_difference_as_percent_of_the_mean_size": 0.8, "mean_absolute_difference_in_changes_between_members_as_percent_of_their_mean_size": 15.8}, "CCSD(T) against ωB97M-V": {"on_each_member's_sign": {"agree": 3, "disagree": 0}, "on_each_pair's_order": {"agree": 3, "disagree": 0}, "mean_difference": 0.00333, "mean_absolute_difference_as_percent_of_the_mean_size": 0.1, "mean_absolute_difference_in_changes_between_members_as_percent_of_their_mean_size": 2.0}}}, {"quantity": "the threshold at 0 K of dissociative attachment, with the electron on what remains, in eV", "methods_and_checks": ["A threshold is the least energy that an electron has to bring for the parts at rest, with no barrier or resonance calculated, and a negative one means that the step gives out energy. Single points in PySCF, in a triple-zeta basis with diffuse functions (quadruple zeta for CCSD(T)), on ωB97X-D3(BJ) structures, with a shared spin–orbit shift and, unless the value is vertical, zero-point energy. A member may never have been made. Each ion has the lowest form that any start reached. Other isomers weren't searched for, and may lie lower. Thresholds of attachment aren't checked against measurements."], "members": [{"member": "e⁻ + InI → In⁻ + I", "note": "One determinant may give only part of the spin–orbit lowering of the free In⁻, so thresholds that produce it may be too high.", "ωB97M-V": 2.87, "PBE0-D3(BJ)": 2.87, "r²SCAN-D4": 2.81, "B2GP-PLYP-D3(BJ)": 3.08, "CCSD(T)": 2.84}, {"member": "e⁻ + InI2 → InI⁻ + I", "ωB97M-V": 0.25, "PBE0-D3(BJ)": 0.39, "r²SCAN-D4": 0.41, "B2GP-PLYP-D3(BJ)": 0.37, "CCSD(T)": 0.22}, {"member": "e⁻ + InI3 → InI2⁻ + I", "ωB97M-V": -0.79, "PBE0-D3(BJ)": -0.65, "r²SCAN-D4": -0.68, "B2GP-PLYP-D3(BJ)": -0.7, "CCSD(T)": -0.79}], "agreement": {"margin": 0.05, "all methods": {"on_each_member's_sign": {"agree": 3, "disagree": 0}, "on_each_pair's_order": {"agree": 3, "disagree": 0}}, "PBE0-D3(BJ) against ωB97M-V": {"on_each_member's_sign": {"agree": 3, "disagree": 0}, "on_each_pair's_order": {"agree": 3, "disagree": 0}, "mean_difference": 0.0933, "mean_absolute_difference_as_percent_of_the_mean_size": 7.2, "mean_absolute_difference_in_changes_between_members_as_percent_of_their_mean_size": 3.8}, "r²SCAN-D4 against ωB97M-V": {"on_each_member's_sign": {"agree": 3, "disagree": 0}, "on_each_pair's_order": {"agree": 3, "disagree": 0}, "mean_difference": 0.07, "mean_absolute_difference_as_percent_of_the_mean_size": 8.4, "mean_absolute_difference_in_changes_between_members_as_percent_of_their_mean_size": 6.0}, "B2GP-PLYP-D3(BJ) against ωB97M-V": {"on_each_member's_sign": {"agree": 3, "disagree": 0}, "on_each_pair's_order": {"agree": 3, "disagree": 0}, "mean_difference": 0.14, "mean_absolute_difference_as_percent_of_the_mean_size": 10.7, "mean_absolute_difference_in_changes_between_members_as_percent_of_their_mean_size": 3.3}, "CCSD(T) against ωB97M-V": {"on_each_member's_sign": {"agree": 3, "disagree": 0}, "on_each_pair's_order": {"agree": 3, "disagree": 0}, "mean_difference": -0.02, "mean_absolute_difference_as_percent_of_the_mean_size": 1.5, "mean_absolute_difference_in_changes_between_members_as_percent_of_their_mean_size": 0.8}}}]}